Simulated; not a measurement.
{"fragment": "CH3", "formula": "CH3", "covered_by": "Me-amd*, 4 in the cell, or 2.5 a nm²", "abbreviations": {"Me-amd": "N,N'-dimethylacetamidinate, C4H9N2"}, "face": "Ir(111)", "about": "Part of a network of reactions for the thermal atomic layer deposition of Ir on itself. The slab was cut from the crystal at rev-vdW-DF2's lattice (a = 3.859 Å), and is 11.1 Å thick, with its lowest 67% of atoms held. In rev-vdW-DF2's tests of this slab with Cl, CO and an adatom, a finer k-mesh than the energies' moved an energy of adsorption by up to 0.02 eV (1.0%), a wider cell (where the site was the same) by 0.05 eV (2.3%), and more held layers by 0.06 eV (2.9%), where the percentages are of those energies' mean size.", "method": "Plane-wave PAW DFT in our DFT code. rev-vdW-DF2 made the structures and vibrations, from starts that learned potentials proposed, and r²SCAN+rVV10, optB88-vdW and RPBE are single points on those structures. optB88-vdW is close kin to rev-vdW-DF2, so their agreement shows little. RPBE has no dispersion, so it binds large fragments too weakly, to the slab and to each other. A star marks what is adsorbed. Energies are electronic, with no zero-point energy unless they say so. PET-MAD ran with D3 dispersion. The slab is Ir150, with its lowest 100 atoms held, in a cell of 1.61 nm² by 30 Å, with a dipole correction. Its k-mesh is 2×2 shifted for structures and 3×3 shifted for energies, which are extrapolated from a Gaussian smearing of 0.2 eV. Each energy had a search for lower electronic states. rev-vdW-DF2's also tested for a magnet, and the other methods have spin only where it found one. In a bond or a structure the slab's atoms are marked (s) and the layer's (l), and z is from the slab's highest atom under the layer alone. Atoms count as bonded within 1.22 times the sum of their covalent radii plus 0.1 Å, and hollows of different stacking aren't told apart. Wavenumbers are with the slab held still, so by the reduced mass the stretch of a bond to one of its atoms is too low, by up to about half where that atom is much the lighter. The layer is held still too, so the stretch of a heavy atom's bond to one of its light atoms can be several times too low. The layer's copies are spectators, and whatever the equation names is added to them. Every structure has that same count, which stay whole on the slab but are arranged anew, and its energy is taken against the layer alone, as its own search arranged it, which needn't be the lowest way. What is added can squeeze the spectators into the rest of a small cell, which can cost more than on a wide face at this coverage. Only a metal atom that is added, bare or in a complex, may bond to spectators, and not if one of its ligands is their like. Any other bond to one counts as another species, and so as another step. Whether such a layer would form, or last at a process's temperature, isn't tested here.", "the_layer_alone_in_rev-vdW-DF2": {"copies_by_their_bonds": {"N to 1 Ir (×2)": 4}}, "known_errors": ["Against 9 binding energies of H, O and small molecules on Ru, Rh and Ir, derived from measurements, the mean absolute error was 0.33 eV (29% of the mean size) in rev-vdW-DF2, 0.49 (43%) in r²SCAN+rVV10, 0.33 (29%) in optB88-vdW and 0.29 (25%) in RPBE. In rev-vdW-DF2, all of them were too strong. RPBE's error is mostly that of NH₃ and two alkanes, which it binds too weakly or not at all. In rev-vdW-DF2, 7 differences between them of over 0.2 eV (0.61 on average) were 25% off, and 100% had the right sign. So rev-vdW-DF2 missed our pass mark (0.2 eV and 25%, with differences under 50% off and 85% right in sign). Trends between faces are barely tested. No measured case had a halogen, a precursor or a large ligand, or was on Mo or a compound.", "That check is of clean faces. Among spectators only two values were checked, water's binding among O on Ru and CO's barrier to burning among O on Rh (with 0.44 of a layer, against the measured 0.5), and the mean absolute error was 0.18 eV (20% of the mean size) in rev-vdW-DF2, 0.33 (37%) in r²SCAN+rVV10, 0.18 (21%) in optB88-vdW and 0.27 (30%) in RPBE. These are too few for a pass.", "A lower arrangement may exist. A fragment that is no step's reactant has seldom had such a start.", "Of 161 random states and tops on covered faces, a search twice as long from another seed found one lower by over 0.1 eV for 29 (18%), by 1.12 eV at most, and only a higher one for 25. It found one for 1 of the 2 that had none.", "In 14 random cases with no spin in the narrower cells, VASP's r²SCAN+rVV10 gave the saddles' heights over their two ends within 0.008 eV of this program's on average (1.0% of their mean size), and 0.04 eV at worst."], "search": "The learned potential PET-MAD relaxed 73 starts, and then 32 changes to the lowest. Some were set aside, as a spectator broke up (22 starts). Another learned potential relaxed the lowest again. DFT relaxed 4 of the proposed structures.", "reaction": "CH3(g) → CH3*", "its_energy_eV": {"covered": {"rev-vdW-DF2": -2.19, "r²SCAN+rVV10": -2.11, "optB88-vdW": -2.2, "RPBE": -1.43, "range": "0.77 eV, 39% of their mean size (0.09 eV without RPBE)", "signs": "agree"}, "clean": {"rev-vdW-DF2": -2.22, "r²SCAN+rVV10": -2.16, "optB88-vdW": -2.19, "RPBE": -1.69}}, "rise_from_the_clean_face_eV": {"rev-vdW-DF2": 0.03, "r²SCAN+rVV10": 0.05, "optB88-vdW": -0.01, "RPBE": 0.26, "range": "0.27 eV, of values near zero (0.06 eV without RPBE)", "signs": "too near zero to tell"}, "in_rev-vdW-DF2": {"bonded": "C to 1 Ir", "bonded_on_the_clean_face": "C to 1 Ir", "bonds_to_the_slab_Å": {"C1–Ir(s)": [2.12]}, "own_bonds_Å": {"C1–H2": 1.1, "C1–H3": 1.1, "C1–H4": 1.1}, "bader_charge_e": -0.2, "bader_charges_e": {"C1": -0.14, "H2": -0.02, "H3": -0.02, "H4": -0.02}, "work_function_eV": {"the_layer_alone": 3.1, "with_it": 3.11}, "wavenumbers_cm-1": "72 122 135 484 746 752 1153 1388 1391 2903 2984 2988", "to_the_nearest_spectators_Å": ["H4–H(l) 2.69", "H2–H(l) 2.88", "H4–H(l) 3.05"], "structure_Å": "C1 0.00 0.00 2.18; H2 0.95 -0.40 2.55; H3 -0.13 1.03 2.53; H4 -0.83 -0.62 2.55; Ir(s) 0.01 -0.03 0.06; H(l) -2.18 -2.93 2.23; H(l) 2.33 -2.90 2.96; H(l) -3.67 0.45 2.89"}, "notes": ["Some of the clean face's values are from a cell of another width."], "run_times": ["a search for a fragment's layers with the learned potential PET-MAD (270 atoms): 10,262 s on 16 vCPUs (AMD EPYC).", "anneals by molecular dynamics, and relaxations with a learned potential, and not DFT (210 atoms): 48 s on one shared H100.", "relaxations with a learned potential, and not DFT, 2 runs (210 to 214 atoms): 1 s each on one shared H100.", "rev-vdW-DF2 relaxation of a slab in our DFT code, 8 runs (210 to 214 atoms): 410 to 2,178 s each on 16 vCPUs (AMD EPYC, Intel Xeon).", "rev-vdW-DF2 single point on a slab in our DFT code, with a search for lower electronic states, 2 runs (210 to 214 atoms): 997 to 1,086 s each on 32 vCPUs (AMD EPYC, Intel Xeon).", "a search for a fragment's poses with the learned potential PET-MAD (154 atoms): 278 s on 16 vCPUs (AMD EPYC).", "a search for a fragment's poses among spectators with the learned potential PET-MAD (214 atoms): 1,514 s on 16 vCPUs (Intel Xeon).", "r²SCAN+rVV10 single point on a slab in our DFT code, with a search for lower electronic states, 2 runs (210 to 214 atoms): 487 to 612 s each on 32 vCPUs (AMD EPYC, Intel Xeon).", "optB88-vdW single point on a slab in our DFT code, with a search for lower electronic states, 2 runs (210 to 214 atoms): 132 to 194 s each on 32 vCPUs (AMD EPYC, Intel Xeon).", "RPBE single point on a slab in our DFT code, with a search for lower electronic states, 2 runs (210 to 214 atoms): 217 to 252 s each on 32 vCPUs (Intel Xeon).", "rev-vdW-DF2 single point on a slab in our DFT code, with a search for lower electronic states (210 atoms): 254 s on 16 vCPUs (Intel Xeon).", "rev-vdW-DF2 force constants of an adsorbate by finite differences in our DFT code (214 atoms): 1,603 s on 16 vCPUs (Intel Xeon)."]}